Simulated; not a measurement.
{"formula": "ZrTa2C2", "space_group": "Immm", "property": "electric field gradients and quadrupole couplings", "method": {"name": "r²SCAN", "program": "dft", "known_error": "In our tests on 74 crystals, 83 quadrupole couplings of various elements lay typically 10% from the measured ones, and within 25% four times in five, though small ones can be far off."}, "notes": ["The gradients are for atoms at rest. Vzz is the tensor's principal value of largest size. A coupling is the size of eQVzz/h, for the isotope's tabulated quadrupole moment Q (Stone, IAEA, INDC(NDS)-0833, 2021).", "Spin–orbit coupling is left out, which can move the gradients at and beside Ta. In our tests it moved some heavy elements' by next to nothing, and Bi's in Bi₂Se₃ by over half."], "caution": "Some of these results are doubtful; see the notes after them.", "values": {"sites": {"Zr": {"Vzz_1e21_V_per_m2": 12.2, "asymmetry": 0.09, "isotope": "91Zr", "quadrupole_coupling_size_MHz": 51.8, "highest_NQR_line_MHz": 15.5}, "Ta": {"Vzz_1e21_V_per_m2": -31.5, "asymmetry": 0.39, "Vzz_axis": "along b (towards a neighbouring C)", "isotope": "181Ta", "quadrupole_coupling_size_MHz": 2415, "highest_NQR_line_MHz": 509}, "C": {"Vzz_1e21_V_per_m2": -0.75, "asymmetry": 0.05}}}, "structure": {"cell": {"a": 3.236, "b": 4.339, "c": 9.937}, "sites": [["Zr", "2a", 0, 0, 0], ["Ta", "4i", 0, 0, 0.3154], ["C", "4j", 0.5, 0, 0.1694]], "relaxed_in": "r²SCAN", "starting_structure": "a calculated one from the Alexandria database"}, "ground_state": {"method": "r²SCAN", "program": "dft", "energy_above_hull_meV_per_atom": 50, "magnetic_order": "none"}, "notes_on_the_results": {"notes": ["By Löwdin's projections, Ta's d orbitals hold 3.85 electrons, and dxy + dx²−y² − (dxz + dyz)/2 − dz² is +0.01, with z along the axis of Vzz. These counts move charge from anions to cations, so they compare only between sites with like neighbours, and to about 0.03 electron. A positive imbalance makes Vzz more positive, but uneven p orbitals, which aren't counted, often outweigh it.", "At Zr and C, a coarser mesh of k-points may change the gradient by up to a quarter, or by 0.04 × 10²¹ V/m² where it is small."]}, "run_times": {"this_property": ["r²SCAN single point with electric field gradients (5 atoms, 6,000 k-points): 6 s on 16 vCPUs (AMD EPYC).", "r²SCAN single point with electric field gradients (5 atoms, 3,000 k-points): 16 s on 4 vCPUs (AMD EPYC).", "r²SCAN single point (5 atoms, 1,296 k-points): 12 s on 4 vCPUs (AMD EPYC).", "Together these used 3.5 vCPU-minutes."]}}